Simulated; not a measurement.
{"series": "Ir adatoms on faces of Cu", "what_changes": "the face", "about": "These values are gathered from the members' own records, and the series may have further members that aren't given here. A pair of members is compared in the methods that have both. The methods disagree on it if two put it in opposite orders, each by more than any stated margin, and it's otherwise too close to tell if one is within that margin. Signs are counted likewise. A percentage is null where the mean size is within the margin. Agreement between methods doesn't show that they're right.", "quantities": [{"quantity": "barrier for hopping, in the easiest direction, in eV", "methods_and_checks": ["Plane-wave PAW in the DFT code. Sites and paths were searched on a learned potential that was corrected to each member's first method, and were converged in every semilocal one, while any hybrid's values are single points. A barrier for hopping is the highest saddle on the lowest route that was found from the adatom's lowest site to a copy of it, less that site's energy. On flat faces, mostly of metals, r²SCAN+rVV10's barriers have a median error of 26% against 87 measurements, which misses our mark of 20%."], "members": [{"member": "Cu(100)", "r²SCAN+rVV10": 1.122, "PBEsol": 1.195, "RPBE": 1.103}, {"member": "Cu(110)", "note": "Its own record lists a doubt, and the adatom is only metastable on the surface. A rearranged structure has an adsorption energy of -6.23 eV in r²SCAN+rVV10.", "r²SCAN+rVV10": 0.527, "PBEsol": 0.537, "RPBE": 0.483}, {"member": "Cu(111)", "r²SCAN+rVV10": 0.036, "PBEsol": 0.091, "RPBE": 0.079}], "agreement": {"margin": 0.02, "all methods": {"on_each_member's_sign": {"agree": 3, "disagree": 0}, "on_each_pair's_order": {"agree": 3, "disagree": 0}}, "PBEsol against r²SCAN+rVV10": {"on_each_member's_sign": {"agree": 3, "disagree": 0}, "on_each_pair's_order": {"agree": 3, "disagree": 0}, "mean_difference": 0.046, "mean_absolute_difference_as_percent_of_the_mean_size": 8.2, "mean_absolute_difference_in_changes_between_members_as_percent_of_their_mean_size": 5.8}, "RPBE against r²SCAN+rVV10": {"on_each_member's_sign": {"agree": 3, "disagree": 0}, "on_each_pair's_order": {"agree": 3, "disagree": 0}, "mean_difference": -0.00667, "mean_absolute_difference_as_percent_of_the_mean_size": 6.3, "mean_absolute_difference_in_changes_between_members_as_percent_of_their_mean_size": 8.0}}}, {"quantity": "barrier for exchange with a surface atom, in eV", "methods_and_checks": ["Plane-wave PAW in the DFT code. Sites and paths were searched on a learned potential that was corrected to each member's first method, and were converged in every semilocal one, while any hybrid's values are single points. In an exchange the adatom takes a surface atom's place, and that atom becomes the adatom. On flat faces, mostly of metals, r²SCAN+rVV10's barriers have a median error of 26% against 87 measurements, which misses our mark of 20%."], "members": [{"member": "Cu(100)", "r²SCAN+rVV10": 0.699, "PBEsol": 0.677, "RPBE": 0.593}, {"member": "Cu(110)", "note": "Its own record lists a doubt, and the adatom is only metastable on the surface. A rearranged structure has an adsorption energy of -6.23 eV in r²SCAN+rVV10.", "r²SCAN+rVV10": 0.266, "PBEsol": 0.277, "RPBE": 0.242}], "agreement": {"margin": 0.02, "all methods": {"on_each_member's_sign": {"agree": 2, "disagree": 0}, "on_each_pair's_order": {"agree": 1, "disagree": 0}}, "PBEsol against r²SCAN+rVV10": {"on_each_member's_sign": {"agree": 2, "disagree": 0}, "on_each_pair's_order": {"agree": 1, "disagree": 0}, "mean_difference": -0.0055, "mean_absolute_difference_as_percent_of_the_mean_size": 3.4, "mean_absolute_difference_in_changes_between_members_as_percent_of_their_mean_size": 7.6}, "RPBE against r²SCAN+rVV10": {"on_each_member's_sign": {"agree": 2, "disagree": 0}, "on_each_pair's_order": {"agree": 1, "disagree": 0}, "mean_difference": -0.065, "mean_absolute_difference_as_percent_of_the_mean_size": 13.5, "mean_absolute_difference_in_changes_between_members_as_percent_of_their_mean_size": 18.9}}}, {"quantity": "adsorption energy, in eV", "methods_and_checks": ["Plane-wave PAW in the DFT code. Sites and paths were searched on a learned potential that was corrected to each member's first method, and were converged in every semilocal one, while any hybrid's values are single points. An adsorption energy is from the clean slab and the free atom, and is negative where the atom binds. Against 26 measured adsorption energies of metal atoms, nearly all on metals, r²SCAN+rVV10's median error is 26% (0.53 eV; always guessing the measured median gives 15%), and it binds too strongly in 21. That misses our mark of 10%."], "members": [{"member": "Cu(100)", "r²SCAN+rVV10": -5.024, "PBEsol": -5.741, "RPBE": -4.302}, {"member": "Cu(110)", "note": "Its own record lists a doubt, and the adatom is only metastable on the surface. A rearranged structure has an adsorption energy of -6.23 eV in r²SCAN+rVV10.", "r²SCAN+rVV10": -5.595, "PBEsol": -6.329, "RPBE": -4.793}, {"member": "Cu(111)", "r²SCAN+rVV10": -4.19, "PBEsol": -4.897, "RPBE": -3.591}], "agreement": {"margin": 0.02, "all methods": {"on_each_member's_sign": {"agree": 3, "disagree": 0}, "on_each_pair's_order": {"agree": 3, "disagree": 0}}, "PBEsol against r²SCAN+rVV10": {"on_each_member's_sign": {"agree": 3, "disagree": 0}, "on_each_pair's_order": {"agree": 3, "disagree": 0}, "mean_difference": -0.719, "mean_absolute_difference_as_percent_of_the_mean_size": 14.6, "mean_absolute_difference_in_changes_between_members_as_percent_of_their_mean_size": 1.9}, "RPBE against r²SCAN+rVV10": {"on_each_member's_sign": {"agree": 3, "disagree": 0}, "on_each_pair's_order": {"agree": 3, "disagree": 0}, "mean_difference": 0.708, "mean_absolute_difference_as_percent_of_the_mean_size": 14.3, "mean_absolute_difference_in_changes_between_members_as_percent_of_their_mean_size": 14.4}}}]}